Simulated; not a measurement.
{"material": "amorphous Sm₀.₆Hf₀.₄O₁.₇ on 4H-SiC", "family": "amorphous insulators on GaN and silicon carbide", "design": {"channel": "4H-SiC", "host": "Sm", "guest": "Hf", "share": 0.4, "nitrogen": 0}, "what": "one periodic stack of amorphous Sm₀.₆Hf₀.₄O₁.₇ and 4H-SiC(0001), with two interfaces", "formula": "Hf13Sm20C120H24O68Si120", "method": "Quenched from the melt with the learned potential PET-MAD, and partly relaxed in r²SCAN (our DFT code) with the channel's inner planes held. The barriers use this stack's line-up, HSE06 edges for the channel, and dielectric-dependent PBE0 edges for the vibrating glass. The channel is two mirrored halves, whose backs are capped with hydrogen and face each other across a gap.", "check_against_measurements": {"summary": "Barriers for holes were compared with 18 photoemission values from three groups, mostly of simple oxides on GaN. A change of insulator within one group's values was 0.63 eV off, against 1.03 eV for predicting no change, but among the metal oxides alone it was hardly better than predicting no change. Barriers for electrons failed the same check (1.6 eV off, no better than no change), and oxynitrides, the interface's own dipole and the other properties are unchecked.", "properties": {"barrier for holes": {"bar": "missed, with an error in a change of 0.63 eV, where 0.5 was allowed and predicting no change gives 1.03", "least_change_taken_as_resolved": "0.65 eV"}}, "failed": {"barrier for electrons": "an error in a change of 1.63 eV, against a bar of 0.50 and 1.60 for predicting no change"}}, "known_limit": "Against 12 measured cases on GaN and SiC, ten of this method's conduction edges were within about 0.8 eV, as often high as low. MgO's was about 3 eV too low, and that of an oxide of Al and Ti 1.5 eV too high. So a change in the barrier for electrons between insulators was no better than predicting none. Where our DFT code holds a lanthanide's 4f shell in the core, it uses pslibrary's PAW files with an added f projector. That projector was set by agreement with VASP, so a repeat in VASP isn't wholly independent.", "caveats": ["The learned potential treated Sm as Y. DFT has Sm with its 4f shell in the core, so the edges leave out any 4f levels.", "By our own rule, a cell is partly crystallised if its cations' strongest Bragg peak is over half a perfect crystal's. Glassy ones have 0.15 to 0.4 of it, and some lie between.", "The hybrid's gaps of these glasses can miss those of real films by about 2 eV either way. Silica's is 9.9 eV against a measured 8.9 (Afanas'ev and Stesmans, 2000), and MgO's barriers on GaN are 2.3 eV for holes and 0.1 for electrons, against a measured 1.2 and 2.8 (Supardan and colleagues, 2019)."], "quench_ps": 13.8, "partly_crystallised": false, "strongest_bragg_peak_of_the_cations": 0.306, "barriers_ev": {"electrons": 0.448, "holes": 2.276}, "r2scan_gap_at_one_k_point_ev": 2.169, "largest_force_left_ev_angstrom": 0.083, "structure_from_learned_potential": {"lattice_angstrom": [[9.228, 5.328, 0.0], [-9.228, 5.328, 0.0], [0.0, 0.0, 44.859]], "sites_fractional": [["Si", 0.0037, 0.5036, 0.6101], ["Si", 0.1648, 0.8341, 0.6118], ["Si", 0.0001, 0.0006, 0.6116], ["Si", 0.1674, 0.3373, 0.6113], ["Si", 0.3358, 0.6698, 0.6103], ["Si", 0.3338, 0.169, 0.6111], ["Si", 0.4995, 0.5025, 0.6122], ["Si", 0.6658, 0.8362, 0.6129], ["Si", 0.5006, 0.0052, 0.6108], ["Si", 0.6719, 0.3393, 0.6108], ["Si", 0.8324, 0.6673, 0.6123], ["Si", 0.8341, 0.17, 0.6114], ["C", 0.1689, 0.67, 0.5969], ["C", 0.332, 0.0011, 0.5973], ["C", 0.166, 0.1686, 0.5978], ["C", 0.3338, 0.5018, 0.5968], ["C", 0.5019, 0.8376, 0.5975], ["C", 0.5021, 0.3361, 0.5976], ["C", 0.6672, 0.6699, 0.5982], ["C", 0.8334, 0.0014, 0.5979], ["C", 0.6682, 0.1706, 0.5971], ["C", 0.8367, 0.5045, 0.597], ["C", 0.9984, 0.834, 0.5975], ["C", 0.0005, 0.3354, 0.5969], ["Si", 0.167, 0.6674, 0.5548], ["Si", 0.3329, 1.0, 0.555], ["Si", 0.1663, 0.1669, 0.5551], ["Si", 0.3334, 0.5001, 0.5549], ["Si", 0.5006, 0.834, 0.555], ["Si", 0.5004, 0.3339, 0.5552], ["Si", 0.6669, 0.6675, 0.5555], ["Si", 0.8331, 0.9998, 0.5553], ["Si", 0.6669, 0.1673, 0.5549], ["Si", 0.8338, 0.501, 0.5548], ["Si", 0.9994, 0.8334, 0.5552], ["Si", 0.0, 0.3335, 0.5548], ["C", 0.1667, 0.5, 0.5409], ["C", 0.3333, 0.8333, 0.5409], ["C", 0.1667, 1.0, 0.5409], ["C", 0.3333, 0.3333, 0.5409], ["C", 0.5, 0.6667, 0.5409], ["C", 0.5, 0.1667, 0.5409], ["C", 0.6667, 0.5, 0.5409], ["C", 0.8333, 0.8333, 0.5409], ["C", 0.6667, 1.0, 0.5409], ["C", 0.8333, 0.3333, 0.5409], ["C", 0.0, 0.6667, 0.5409], ["C", 0.0, 0.1667, 0.5409], ["Si", 0.1667, 0.5, 0.4986], ["Si", 0.3333, 0.8333, 0.4986], ["Si", 0.1667, 1.0, 0.4986], ["Si", 0.3333, 0.3333, 0.4986], ["Si", 0.5, 0.6667, 0.4986], ["Si", 0.5, 0.1667, 0.4986], ["Si", 0.6667, 0.5, 0.4986], ["Si", 0.8333, 0.8333, 0.4986], ["Si", 0.6667, 1.0, 0.4986], ["Si", 0.8333, 0.3333, 0.4986], ["Si", 0.0, 0.6667, 0.4986], ["Si", 0.0, 0.1667, 0.4986], ["C", 0.1667, 0.6667, 0.4846], ["C", 0.3333, 0.0, 0.4846], ["C", 0.1667, 0.1667, 0.4846], ["C", 0.3333, 0.5, 0.4846], ["C", 0.5, 0.8333, 0.4846], ["C", 0.5, 0.3333, 0.4846], ["C", 0.6667, 0.6667, 0.4846], ["C", 0.8333, 0.0, 0.4846], ["C", 0.6667, 0.1667, 0.4846], ["C", 0.8333, 0.5, 0.4846], ["C", 0.0, 0.8333, 0.4846], ["C", 0.0, 0.3333, 0.4846], ["Si", 0.1667, 0.6667, 0.4425], ["Si", 0.3333, 0.0, 0.4425], ["Si", 0.1667, 0.1667, 0.4425], ["Si", 0.3333, 0.5, 0.4425], ["Si", 0.5, 0.8333, 0.4425], ["Si", 0.5, 0.3333, 0.4425], ["Si", 0.6667, 0.6667, 0.4425], ["Si", 0.8333, 0.0, 0.4425], ["Si", 0.6667, 0.1667, 0.4425], ["Si", 0.8333, 0.5, 0.4425], ["Si", 0.0, 0.8333, 0.4425], ["Si", 0.0, 0.3333, 0.4425], ["C", 1.0, 0.5, 0.4286], ["C", 0.1667, 0.8333, 0.4286], ["C", 0.0, 0.0, 0.4286], ["C", 0.1667, 0.3333, 0.4286], ["C", 0.3333, 0.6667, 0.4286], ["C", 0.3333, 0.1667, 0.4286], ["C", 0.5, 0.5, 0.4286], ["C", 0.6667, 0.8333, 0.4286], ["C", 0.5, 1.0, 0.4286], ["C", 0.6667, 0.3333, 0.4286], ["C", 0.8333, 0.6667, 0.4286], ["C", 0.8333, 0.1667, 0.4286], ["Si", 1.0, 0.5, 0.3864], ["Si", 0.1667, 0.8333, 0.3864], ["Si", 0.0, 0.0, 0.3864], ["Si", 0.1667, 0.3333, 0.3864], ["Si", 0.3333, 0.6667, 0.3864], ["Si", 0.3333, 0.1667, 0.3864], ["Si", 0.5, 0.5, 0.3864], ["Si", 0.6667, 0.8333, 0.3864], ["Si", 0.5, 1.0, 0.3864], ["Si", 0.6667, 0.3333, 0.3864], ["Si", 0.8333, 0.6667, 0.3864], ["Si", 0.8333, 0.1667, 0.3864], ["C", 0.1667, 0.6667, 0.3723], ["C", 0.3333, 0.0, 0.3723], ["C", 0.1667, 0.1667, 0.3723], ["C", 0.3333, 0.5, 0.3723], ["C", 0.5, 0.8333, 0.3723], ["C", 0.5, 0.3333, 0.3723], ["C", 0.6667, 0.6667, 0.3723], ["C", 0.8333, 0.0, 0.3723], ["C", 0.6667, 0.1667, 0.3723], ["C", 0.8333, 0.5, 0.3723], ["C", 0.0, 0.8333, 0.3723], ["C", 0.0, 0.3333, 0.3723], ["H", 0.1667, 0.6667, 0.3485], ["H", 0.3333, 0.0, 0.3485], ["H", 0.1667, 0.1667, 0.3485], ["H", 0.3333, 0.5, 0.3485], ["H", 0.5, 0.8333, 0.3485], ["H", 0.5, 0.3333, 0.3485], ["H", 0.6667, 0.6667, 0.3485], ["H", 0.8333, 0.0, 0.3485], ["H", 0.6667, 0.1667, 0.3485], ["H", 0.8333, 0.5, 0.3485], ["H", 0.0, 0.8333, 0.3485], ["H", 0.0, 0.3333, 0.3485], ["Si", 0.9937, 0.4971, 0.9993], ["Si", 0.1671, 0.8302, 0.0003], ["Si", 0.9987, 0.996, 0.0003], ["Si", 0.1642, 0.3332, 0.0011], ["Si", 0.3323, 0.6651, 0.9996], ["Si", 0.3284, 0.1676, 0.0019], ["Si", 0.4967, 0.4994, 0.9989], ["Si", 0.6665, 0.8329, 0.9985], ["Si", 0.503, 0.0007, 0.998], ["Si", 0.6593, 0.329, 0.0009], ["Si", 0.8331, 0.6667, 0.9998], ["Si", 0.8336, 0.1675, 0.0014], ["C", 0.1636, 0.6629, 0.0135], ["C", 0.3345, 0.0, 0.0129], ["C", 0.1614, 0.165, 0.0147], ["C", 0.3314, 0.4987, 0.0143], ["C", 0.4995, 0.8336, 0.013], ["C", 0.4961, 0.3332, 0.0146], ["C", 0.6658, 0.666, 0.0129], ["C", 0.8333, 0.9987, 0.0138], ["C", 0.6651, 0.1653, 0.0142], ["C", 0.8287, 0.4979, 0.0136], ["C", 0.0001, 0.8314, 0.0142], ["C", 0.9993, 0.3348, 0.0144], ["Si", 0.166, 0.6656, 0.0558], ["Si", 0.3341, 0.9998, 0.0557], ["Si", 0.1655, 0.1664, 0.0566], ["Si", 0.3332, 0.4999, 0.0561], ["Si", 0.5001, 0.8337, 0.0555], ["Si", 0.4995, 0.3338, 0.0564], ["Si", 0.6663, 0.6665, 0.0555], ["Si", 0.8332, 0.9994, 0.056], ["Si", 0.6659, 0.166, 0.0562], ["Si", 0.8326, 0.4998, 0.0559], ["Si", 0.9998, 0.8329, 0.0562], ["Si", 0.0002, 0.3341, 0.0564], ["C", 0.1667, 0.5, 0.07], ["C", 0.3333, 0.8333, 0.07], ["C", 0.1667, 1.0, 0.07], ["C", 0.3333, 0.3333, 0.07], ["C", 0.5, 0.6667, 0.07], ["C", 0.5, 0.1667, 0.07], ["C", 0.6667, 0.5, 0.07], ["C", 0.8333, 0.8333, 0.07], ["C", 0.6667, 1.0, 0.07], ["C", 0.8333, 0.3333, 0.07], ["C", 0.0, 0.6667, 0.07], ["C", 0.0, 0.1667, 0.07], ["Si", 0.1667, 0.5, 0.1123], ["Si", 0.3333, 0.8333, 0.1123], ["Si", 0.1667, 1.0, 0.1123], ["Si", 0.3333, 0.3333, 0.1123], ["Si", 0.5, 0.6667, 0.1123], ["Si", 0.5, 0.1667, 0.1123], ["Si", 0.6667, 0.5, 0.1123], ["Si", 0.8333, 0.8333, 0.1123], ["Si", 0.6667, 1.0, 0.1123], ["Si", 0.8333, 0.3333, 0.1123], ["Si", 0.0, 0.6667, 0.1123], ["Si", 0.0, 0.1667, 0.1123], ["C", 0.1667, 0.6667, 0.1263], ["C", 0.3333, 0.0, 0.1263], ["C", 0.1667, 0.1667, 0.1263], ["C", 0.3333, 0.5, 0.1263], ["C", 0.5, 0.8333, 0.1263], ["C", 0.5, 0.3333, 0.1263], ["C", 0.6667, 0.6667, 0.1263], ["C", 0.8333, 0.0, 0.1263], ["C", 0.6667, 0.1667, 0.1263], ["C", 0.8333, 0.5, 0.1263], ["C", 0.0, 0.8333, 0.1263], ["C", 0.0, 0.3333, 0.1263], ["Si", 0.1667, 0.6667, 0.1684], ["Si", 0.3333, 0.0, 0.1684], ["Si", 0.1667, 0.1667, 0.1684], ["Si", 0.3333, 0.5, 0.1684], ["Si", 0.5, 0.8333, 0.1684], ["Si", 0.5, 0.3333, 0.1684], ["Si", 0.6667, 0.6667, 0.1684], ["Si", 0.8333, 0.0, 0.1684], ["Si", 0.6667, 0.1667, 0.1684], ["Si", 0.8333, 0.5, 0.1684], ["Si", 0.0, 0.8333, 0.1684], ["Si", 0.0, 0.3333, 0.1684], ["C", 1.0, 0.5, 0.1823], ["C", 0.1667, 0.8333, 0.1823], ["C", 0.0, 0.0, 0.1823], ["C", 0.1667, 0.3333, 0.1823], ["C", 0.3333, 0.6667, 0.1823], ["C", 0.3333, 0.1667, 0.1823], ["C", 0.5, 0.5, 0.1823], ["C", 0.6667, 0.8333, 0.1823], ["C", 0.5, 1.0, 0.1823], ["C", 0.6667, 0.3333, 0.1823], ["C", 0.8333, 0.6667, 0.1823], ["C", 0.8333, 0.1667, 0.1823], ["Si", 1.0, 0.5, 0.2245], ["Si", 0.1667, 0.8333, 0.2245], ["Si", 0.0, 0.0, 0.2245], ["Si", 0.1667, 0.3333, 0.2245], ["Si", 0.3333, 0.6667, 0.2245], ["Si", 0.3333, 0.1667, 0.2245], ["Si", 0.5, 0.5, 0.2245], ["Si", 0.6667, 0.8333, 0.2245], ["Si", 0.5, 1.0, 0.2245], ["Si", 0.6667, 0.3333, 0.2245], ["Si", 0.8333, 0.6667, 0.2245], ["Si", 0.8333, 0.1667, 0.2245], ["C", 0.1667, 0.6667, 0.2386], ["C", 0.3333, 0.0, 0.2386], ["C", 0.1667, 0.1667, 0.2386], ["C", 0.3333, 0.5, 0.2386], ["C", 0.5, 0.8333, 0.2386], ["C", 0.5, 0.3333, 0.2386], ["C", 0.6667, 0.6667, 0.2386], ["C", 0.8333, 0.0, 0.2386], ["C", 0.6667, 0.1667, 0.2386], ["C", 0.8333, 0.5, 0.2386], ["C", 0.0, 0.8333, 0.2386], ["C", 0.0, 0.3333, 0.2386], ["H", 0.1667, 0.6667, 0.2624], ["H", 0.3333, 0.0, 0.2624], ["H", 0.1667, 0.1667, 0.2624], ["H", 0.3333, 0.5, 0.2624], ["H", 0.5, 0.8333, 0.2624], ["H", 0.5, 0.3333, 0.2624], ["H", 0.6667, 0.6667, 0.2624], ["H", 0.8333, 0.0, 0.2624], ["H", 0.6667, 0.1667, 0.2624], ["H", 0.8333, 0.5, 0.2624], ["H", 0.0, 0.8333, 0.2624], ["H", 0.0, 0.3333, 0.2624], ["O", 0.3374, 0.6714, 0.647], ["O", 0.524, 0.7196, 0.7137], ["O", 0.8356, 0.4027, 0.847], ["Sm", 0.7112, 0.009, 0.9323], ["Sm", 0.5105, 0.1892, 0.6771], ["Sm", 0.4742, 0.8541, 0.6808], ["Sm", 0.0325, 0.9952, 0.8014], ["O", 0.4582, 0.4192, 0.7955], ["O", 0.9695, 0.1438, 0.9179], ["O", 0.8118, 0.2949, 0.9112], ["O", 0.2528, 0.0398, 0.7953], ["O", 0.669, 0.1537, 0.8182], ["O", 0.4218, 0.5707, 0.8417], ["O", 0.5602, 0.7429, 0.7813], ["O", 0.8291, 0.8386, 0.6966], ["O", 0.1664, 0.4788, 0.9137], ["Sm", 0.2192, 0.2219, 0.683], ["Hf", 0.6111, 0.6213, 0.8116], ["O", 0.9713, 0.4807, 0.9625], ["O", 0.3334, 0.6583, 0.9637], ["O", 0.5898, 0.336, 0.9043], ["Hf", 0.5991, 0.9411, 0.8016], ["O", 0.8502, 0.6741, 0.9629], ["Hf", 0.453, 0.3831, 0.7446], ["O", 0.6005, 0.9777, 0.8877], ["Hf", 0.8593, 0.4558, 0.6805], ["Sm", 0.6251, 0.6151, 0.6858], ["O", 0.6562, 0.5772, 0.7406], ["Hf", 0.185, 0.5203, 0.6767], ["O", 0.6761, 0.8447, 0.8337], ["Sm", 0.2706, 0.0053, 0.7431], ["O", 0.9253, 0.8612, 0.7653], ["O", 0.5181, 0.016, 0.9607], ["O", 0.9341, 0.6769, 0.9039], ["Sm", 0.8864, 0.6269, 0.7568], ["O", 0.5031, 0.2331, 0.7562], ["Sm", 0.6564, 0.1479, 0.7402], ["O", 0.1594, 0.99, 0.7017], ["O", 0.0904, 0.546, 0.8155], ["Sm", 0.0822, 0.3167, 0.7378], ["O", 0.2486, 0.5056, 0.7642], ["O", 0.7839, 0.6041, 0.8023], ["Hf", 0.52, 0.783, 0.8642], ["O", 0.7507, 0.036, 0.7698], ["Sm", 0.3475, 0.7149, 0.7452], ["Hf", 0.9899, 0.3382, 0.9333], ["Hf", 0.0075, 0.8288, 0.6781], ["O", 0.6627, 0.8442, 0.6502], ["O", 0.4592, 0.3457, 0.7012], ["Sm", 0.4562, 0.1566, 0.9354], ["O", 0.2555, 0.4278, 0.7053], ["O", 0.6378, 0.3193, 0.9646], ["O", 0.5015, 0.0157, 0.6473], ["O", 0.0439, 0.8333, 0.8298], ["Sm", 0.4749, 0.2075, 0.805], ["O", 0.6897, 0.3501, 0.6477], ["O", 0.1498, 0.7632, 0.7613], ["O", 0.3345, 0.1716, 0.6475], ["O", 0.7075, 0.3054, 0.7054], ["Sm", 0.4756, 0.4197, 0.8748], ["O", 0.6976, 0.008, 0.7075], ["O", 0.0108, 0.9867, 0.9631], ["O", 0.4485, 0.017, 0.7133], ["Sm", 0.7811, 0.4777, 0.9313], ["Sm", 0.8853, 0.63, 0.8507], ["O", 0.9977, 0.9951, 0.6494], ["O", 0.1646, 0.8204, 0.9637], ["O", 0.6709, 0.5938, 0.855], ["Hf", 0.3568, 0.5357, 0.9334], ["O", 0.8526, 0.3787, 0.7687], ["O", 0.4895, 0.6548, 0.9008], ["O", 0.4858, 0.4994, 0.9628], ["Hf", 0.0286, 0.8263, 0.9362], ["Hf", 0.1544, 0.1661, 0.9334], ["O", 0.8359, 0.1679, 0.6477], ["O", 0.1477, 0.8274, 0.648], ["O", 0.2376, 0.2258, 0.747], ["O", 0.9149, 0.6378, 0.7038], ["O", 0.8408, 0.1767, 0.9652], ["Sm", 0.6618, 0.2158, 0.8693], ["O", 0.1578, 0.328, 0.9636], ["O", 0.6754, 0.8452, 0.9626], ["O", 0.4993, 0.5073, 0.648], ["Sm", 0.2158, 0.8057, 0.8081], ["O", 0.1695, 0.347, 0.648], ["O", 0.8326, 0.6608, 0.6495], ["Sm", 0.2429, 0.4594, 0.8094], ["O", 0.4415, 0.9365, 0.7758], ["O", 0.185, 0.0099, 0.9163], ["Hf", 0.841, 0.0269, 0.6767], ["O", 0.477, 0.2399, 0.8516], ["O", 0.0313, 0.2535, 0.8069], ["Hf", 0.9001, 0.3452, 0.8089], ["O", 0.321, 0.3324, 0.913], ["O", 0.0025, 0.4232, 0.703], ["O", 0.4157, 0.8396, 0.8345], ["O", 0.3141, 0.1738, 0.9655], ["O", 0.2617, 0.7019, 0.7014], ["Sm", 0.7294, 0.8458, 0.7414], ["O", 0.013, 0.5041, 0.6472], ["O", 0.0025, 0.1504, 0.7034]]}, "structure_after_r2scan": {"lattice_angstrom": [[9.228, 5.328, 0.0], [-9.228, 5.328, 0.0], [0.0, 0.0, 44.859]], "sites_fractional": [["Si", 0.0027, 0.5017, 0.6094], ["Si", 0.1654, 0.8327, 0.6107], ["Si", 0.0005, 0.9999, 0.6108], ["Si", 0.1666, 0.3361, 0.6106], ["Si", 0.3338, 0.6666, 0.6097], ["Si", 0.3335, 0.1677, 0.6101], ["Si", 0.4978, 0.4995, 0.6113], ["Si", 0.6654, 0.8343, 0.6119], ["Si", 0.4999, 0.0036, 0.6099], ["Si", 0.6706, 0.3371, 0.6104], ["Si", 0.8321, 0.6656, 0.6112], ["Si", 0.8336, 0.1685, 0.6108], ["C", 0.1679, 0.6681, 0.5963], ["C", 0.3317, 0.9999, 0.5966], ["C", 0.1658, 0.1679, 0.5973], ["C", 0.3331, 0.5002, 0.5963], ["C", 0.5006, 0.8353, 0.5971], ["C", 0.5019, 0.3346, 0.597], ["C", 0.6662, 0.6678, 0.5978], ["C", 0.8333, 0.0003, 0.5975], ["C", 0.668, 0.1692, 0.5967], ["C", 0.8358, 0.5023, 0.5966], ["C", 0.9985, 0.8332, 0.597], ["C", 0.9997, 0.3339, 0.5965], ["Si", 0.1669, 0.6669, 0.5545], ["Si", 0.3328, 0.9997, 0.5547], ["Si", 0.1663, 0.1668, 0.5549], ["Si", 0.3332, 0.4998, 0.5547], ["Si", 0.5003, 0.8335, 0.5549], ["Si", 0.5005, 0.3335, 0.5549], ["Si", 0.6666, 0.6671, 0.5553], ["Si", 0.8332, 0.9997, 0.5551], ["Si", 0.667, 0.1672, 0.5547], ["Si", 0.8336, 0.5004, 0.5546], ["Si", 0.9994, 0.8332, 0.5549], ["Si", 0.9999, 0.3332, 0.5546], ["C", 0.1667, 0.5, 0.5409], ["C", 0.3333, 0.8333, 0.5409], ["C", 0.1667, 1.0, 0.5409], ["C", 0.3333, 0.3333, 0.5409], ["C", 0.5, 0.6667, 0.5409], ["C", 0.5, 0.1667, 0.5409], ["C", 0.6667, 0.5, 0.5409], ["C", 0.8333, 0.8333, 0.5409], ["C", 0.6667, 1.0, 0.5409], ["C", 0.8333, 0.3333, 0.5409], ["C", 0.0, 0.6667, 0.5409], ["C", 0.0, 0.1667, 0.5409], ["Si", 0.1667, 0.5, 0.4986], ["Si", 0.3333, 0.8333, 0.4986], ["Si", 0.1667, 1.0, 0.4986], ["Si", 0.3333, 0.3333, 0.4986], ["Si", 0.5, 0.6667, 0.4986], ["Si", 0.5, 0.1667, 0.4986], ["Si", 0.6667, 0.5, 0.4986], ["Si", 0.8333, 0.8333, 0.4986], ["Si", 0.6667, 1.0, 0.4986], ["Si", 0.8333, 0.3333, 0.4986], ["Si", 0.0, 0.6667, 0.4986], ["Si", 0.0, 0.1667, 0.4986], ["C", 0.1667, 0.6667, 0.4846], ["C", 0.3333, 0.0, 0.4846], ["C", 0.1667, 0.1667, 0.4846], ["C", 0.3333, 0.5, 0.4846], ["C", 0.5, 0.8333, 0.4846], ["C", 0.5, 0.3333, 0.4846], ["C", 0.6667, 0.6667, 0.4846], ["C", 0.8333, 0.0, 0.4846], ["C", 0.6667, 0.1667, 0.4846], ["C", 0.8333, 0.5, 0.4846], ["C", 0.0, 0.8333, 0.4846], ["C", 0.0, 0.3333, 0.4846], ["Si", 0.1667, 0.6667, 0.4425], ["Si", 0.3333, 0.0, 0.4425], ["Si", 0.1667, 0.1667, 0.4425], ["Si", 0.3333, 0.5, 0.4425], ["Si", 0.5, 0.8333, 0.4425], ["Si", 0.5, 0.3333, 0.4425], ["Si", 0.6667, 0.6667, 0.4425], ["Si", 0.8333, 0.0, 0.4425], ["Si", 0.6667, 0.1667, 0.4425], ["Si", 0.8333, 0.5, 0.4425], ["Si", 0.0, 0.8333, 0.4425], ["Si", 0.0, 0.3333, 0.4425], ["C", 1.0, 0.5, 0.4286], ["C", 0.1667, 0.8333, 0.4286], ["C", 0.0, 0.0, 0.4286], ["C", 0.1667, 0.3333, 0.4286], ["C", 0.3333, 0.6667, 0.4286], ["C", 0.3333, 0.1667, 0.4286], ["C", 0.5, 0.5, 0.4286], ["C", 0.6667, 0.8333, 0.4286], ["C", 0.5, 1.0, 0.4286], ["C", 0.6667, 0.3333, 0.4286], ["C", 0.8333, 0.6667, 0.4286], ["C", 0.8333, 0.1667, 0.4286], ["Si", 1.0, 0.5, 0.3864], ["Si", 0.1667, 0.8333, 0.3864], ["Si", 0.0, 0.0, 0.3864], ["Si", 0.1667, 0.3333, 0.3864], ["Si", 0.3333, 0.6667, 0.3864], ["Si", 0.3333, 0.1667, 0.3864], ["Si", 0.5, 0.5, 0.3864], ["Si", 0.6667, 0.8333, 0.3864], ["Si", 0.5, 1.0, 0.3864], ["Si", 0.6667, 0.3333, 0.3864], ["Si", 0.8333, 0.6667, 0.3864], ["Si", 0.8333, 0.1667, 0.3864], ["C", 0.1667, 0.6667, 0.3723], ["C", 0.3333, 0.0, 0.3723], ["C", 0.1667, 0.1667, 0.3723], ["C", 0.3333, 0.5, 0.3723], ["C", 0.5, 0.8333, 0.3723], ["C", 0.5, 0.3333, 0.3723], ["C", 0.6667, 0.6667, 0.3723], ["C", 0.8333, 0.0, 0.3723], ["C", 0.6667, 0.1667, 0.3723], ["C", 0.8333, 0.5, 0.3723], ["C", 0.0, 0.8333, 0.3723], ["C", 0.0, 0.3333, 0.3723], ["H", 0.1667, 0.6667, 0.3485], ["H", 0.3333, 0.0, 0.3485], ["H", 0.1667, 0.1667, 0.3485], ["H", 0.3333, 0.5, 0.3485], ["H", 0.5, 0.8333, 0.3485], ["H", 0.5, 0.3333, 0.3485], ["H", 0.6667, 0.6667, 0.3485], ["H", 0.8333, 0.0, 0.3485], ["H", 0.6667, 0.1667, 0.3485], ["H", 0.8333, 0.5, 0.3485], ["H", 0.0, 0.8333, 0.3485], ["H", 0.0, 0.3333, 0.3485], ["Si", 0.9953, 0.4976, 0.9996], ["Si", 0.17, 0.8313, 0.0005], ["Si", 0.9986, 0.9963, 0.0005], ["Si", 0.166, 0.3338, 0.0012], ["Si", 0.3335, 0.6648, 0.9998], ["Si", 0.3297, 0.1676, 0.002], ["Si", 0.4989, 0.4987, 0.9992], ["Si", 0.6662, 0.829, 0.9995], ["Si", 0.5059, 0.9981, 0.9989], ["Si", 0.6582, 0.3253, 0.0012], ["Si", 0.8344, 0.6676, 0.0006], ["Si", 0.8356, 0.1689, 0.0012], ["C", 0.165, 0.6635, 0.0135], ["C", 0.3369, 0.0005, 0.0129], ["C", 0.1623, 0.1649, 0.0146], ["C", 0.3331, 0.4987, 0.0142], ["C", 0.5001, 0.8313, 0.0136], ["C", 0.4967, 0.3325, 0.0148], ["C", 0.6668, 0.6643, 0.0138], ["C", 0.8332, 0.9986, 0.0136], ["C", 0.6671, 0.1643, 0.0147], ["C", 0.8289, 0.4969, 0.0134], ["C", 0.0025, 0.8327, 0.0143], ["C", 0.001, 0.3352, 0.0145], ["Si", 0.1662, 0.6656, 0.0559], ["Si", 0.3346, 1.0, 0.0558], ["Si", 0.1655, 0.1663, 0.0565], ["Si", 0.3335, 0.4998, 0.0561], ["Si", 0.5001, 0.8332, 0.0558], ["Si", 0.4995, 0.3337, 0.0564], ["Si", 0.6663, 0.6659, 0.0559], ["Si", 0.8332, 0.9995, 0.0559], ["Si", 0.6664, 0.1657, 0.0563], ["Si", 0.8323, 0.4993, 0.0559], ["Si", 0.0004, 0.8333, 0.0563], ["Si", 0.0004, 0.3341, 0.0564], ["C", 0.1667, 0.5, 0.07], ["C", 0.3333, 0.8333, 0.07], ["C", 0.1667, 1.0, 0.07], ["C", 0.3333, 0.3333, 0.07], ["C", 0.5, 0.6667, 0.07], ["C", 0.5, 0.1667, 0.07], ["C", 0.6667, 0.5, 0.07], ["C", 0.8333, 0.8333, 0.07], ["C", 0.6667, 1.0, 0.07], ["C", 0.8333, 0.3333, 0.07], ["C", 0.0, 0.6667, 0.07], ["C", 0.0, 0.1667, 0.07], ["Si", 0.1667, 0.5, 0.1123], ["Si", 0.3333, 0.8333, 0.1123], ["Si", 0.1667, 1.0, 0.1123], ["Si", 0.3333, 0.3333, 0.1123], ["Si", 0.5, 0.6667, 0.1123], ["Si", 0.5, 0.1667, 0.1123], ["Si", 0.6667, 0.5, 0.1123], ["Si", 0.8333, 0.8333, 0.1123], ["Si", 0.6667, 1.0, 0.1123], ["Si", 0.8333, 0.3333, 0.1123], ["Si", 0.0, 0.6667, 0.1123], ["Si", 0.0, 0.1667, 0.1123], ["C", 0.1667, 0.6667, 0.1263], ["C", 0.3333, 0.0, 0.1263], ["C", 0.1667, 0.1667, 0.1263], ["C", 0.3333, 0.5, 0.1263], ["C", 0.5, 0.8333, 0.1263], ["C", 0.5, 0.3333, 0.1263], ["C", 0.6667, 0.6667, 0.1263], ["C", 0.8333, 0.0, 0.1263], ["C", 0.6667, 0.1667, 0.1263], ["C", 0.8333, 0.5, 0.1263], ["C", 0.0, 0.8333, 0.1263], ["C", 0.0, 0.3333, 0.1263], ["Si", 0.1667, 0.6667, 0.1684], ["Si", 0.3333, 0.0, 0.1684], ["Si", 0.1667, 0.1667, 0.1684], ["Si", 0.3333, 0.5, 0.1684], ["Si", 0.5, 0.8333, 0.1684], ["Si", 0.5, 0.3333, 0.1684], ["Si", 0.6667, 0.6667, 0.1684], ["Si", 0.8333, 0.0, 0.1684], ["Si", 0.6667, 0.1667, 0.1684], ["Si", 0.8333, 0.5, 0.1684], ["Si", 0.0, 0.8333, 0.1684], ["Si", 0.0, 0.3333, 0.1684], ["C", 1.0, 0.5, 0.1823], ["C", 0.1667, 0.8333, 0.1823], ["C", 0.0, 0.0, 0.1823], ["C", 0.1667, 0.3333, 0.1823], ["C", 0.3333, 0.6667, 0.1823], ["C", 0.3333, 0.1667, 0.1823], ["C", 0.5, 0.5, 0.1823], ["C", 0.6667, 0.8333, 0.1823], ["C", 0.5, 1.0, 0.1823], ["C", 0.6667, 0.3333, 0.1823], ["C", 0.8333, 0.6667, 0.1823], ["C", 0.8333, 0.1667, 0.1823], ["Si", 1.0, 0.5, 0.2245], ["Si", 0.1667, 0.8333, 0.2245], ["Si", 0.0, 0.0, 0.2245], ["Si", 0.1667, 0.3333, 0.2245], ["Si", 0.3333, 0.6667, 0.2245], ["Si", 0.3333, 0.1667, 0.2245], ["Si", 0.5, 0.5, 0.2245], ["Si", 0.6667, 0.8333, 0.2245], ["Si", 0.5, 1.0, 0.2245], ["Si", 0.6667, 0.3333, 0.2245], ["Si", 0.8333, 0.6667, 0.2245], ["Si", 0.8333, 0.1667, 0.2245], ["C", 0.1667, 0.6667, 0.2386], ["C", 0.3333, 0.0, 0.2386], ["C", 0.1667, 0.1667, 0.2386], ["C", 0.3333, 0.5, 0.2386], ["C", 0.5, 0.8333, 0.2386], ["C", 0.5, 0.3333, 0.2386], ["C", 0.6667, 0.6667, 0.2386], ["C", 0.8333, 0.0, 0.2386], ["C", 0.6667, 0.1667, 0.2386], ["C", 0.8333, 0.5, 0.2386], ["C", 0.0, 0.8333, 0.2386], ["C", 0.0, 0.3333, 0.2386], ["H", 0.1667, 0.6667, 0.2624], ["H", 0.3333, 0.0, 0.2624], ["H", 0.1667, 0.1667, 0.2624], ["H", 0.3333, 0.5, 0.2624], ["H", 0.5, 0.8333, 0.2624], ["H", 0.5, 0.3333, 0.2624], ["H", 0.6667, 0.6667, 0.2624], ["H", 0.8333, 0.0, 0.2624], ["H", 0.6667, 0.1667, 0.2624], ["H", 0.8333, 0.5, 0.2624], ["H", 0.0, 0.8333, 0.2624], ["H", 0.0, 0.3333, 0.2624], ["O", 0.3308, 0.6629, 0.6462], ["O", 0.5273, 0.7108, 0.7134], ["O", 0.8519, 0.3963, 0.8455], ["Sm", 0.7224, 0.9989, 0.9336], ["Sm", 0.5036, 0.1828, 0.6779], ["Sm", 0.4725, 0.8469, 0.6801], ["Sm", 0.0235, 0.9774, 0.8035], ["O", 0.4736, 0.4118, 0.7988], ["O", 0.9789, 0.1539, 0.9169], ["O", 0.8319, 0.3184, 0.9097], ["O", 0.2513, 0.0284, 0.7962], ["O", 0.6887, 0.149, 0.8176], ["O", 0.4371, 0.5755, 0.8427], ["O", 0.5713, 0.738, 0.7827], ["O", 0.834, 0.8369, 0.6945], ["O", 0.1764, 0.4888, 0.9134], ["Sm", 0.2169, 0.2191, 0.6829], ["Hf", 0.625, 0.6169, 0.8126], ["O", 0.9761, 0.4847, 0.9628], ["O", 0.3359, 0.6591, 0.9638], ["O", 0.5852, 0.3194, 0.9048], ["Hf", 0.6167, 0.9354, 0.8021], ["O", 0.8538, 0.6804, 0.9639], ["Hf", 0.4429, 0.3831, 0.746], ["O", 0.6117, 0.9749, 0.8881], ["Hf", 0.8572, 0.4505, 0.6795], ["Sm", 0.6274, 0.6008, 0.6853], ["O", 0.6584, 0.5706, 0.7421], ["Hf", 0.1792, 0.5137, 0.6761], ["O", 0.6992, 0.8437, 0.8345], ["Sm", 0.2587, 0.9947, 0.7434], ["O", 0.9557, 0.8585, 0.762], ["O", 0.5242, 0.0045, 0.9618], ["O", 0.9378, 0.6829, 0.9055], ["Sm", 0.8959, 0.6103, 0.7555], ["O", 0.4991, 0.2321, 0.7552], ["Sm", 0.6585, 0.1407, 0.7407], ["O", 0.1634, 0.9848, 0.699], ["O", 0.1075, 0.5294, 0.8125], ["Sm", 0.0698, 0.3037, 0.7395], ["O", 0.2931, 0.4801, 0.7634], ["O", 0.8037, 0.6165, 0.8025], ["Hf", 0.5386, 0.781, 0.8647], ["O", 0.7713, 0.03, 0.7705], ["Sm", 0.3525, 0.6984, 0.7455], ["Hf", 0.9998, 0.3485, 0.9331], ["Hf", 0.0087, 0.8252, 0.6761], ["O", 0.6645, 0.8422, 0.6491], ["O", 0.4589, 0.3526, 0.7024], ["Sm", 0.445, 0.1287, 0.935], ["O", 0.2482, 0.4258, 0.7058], ["O", 0.631, 0.3041, 0.9653], ["O", 0.5015, 0.0146, 0.6462], ["O", 0.0588, 0.8262, 0.8327], ["Sm", 0.4832, 0.1881, 0.8044], ["O", 0.6871, 0.3477, 0.6473], ["O", 0.1604, 0.7451, 0.7618], ["O", 0.3331, 0.1693, 0.6462], ["O", 0.7076, 0.3093, 0.706], ["Sm", 0.4737, 0.4058, 0.8745], ["O", 0.698, 0.0018, 0.7066], ["O", 0.007, 0.989, 0.9629], ["O", 0.4469, 0.0067, 0.7138], ["Sm", 0.7731, 0.4762, 0.9332], ["Sm", 0.9003, 0.6237, 0.8542], ["O", 0.9985, 0.9943, 0.6484], ["O", 0.1741, 0.829, 0.9636], ["O", 0.6797, 0.5852, 0.8558], ["Hf", 0.3649, 0.5392, 0.934], ["O", 0.874, 0.3642, 0.7677], ["O", 0.5036, 0.6594, 0.9023], ["O", 0.4924, 0.4984, 0.963], ["Hf", 0.0296, 0.8289, 0.9377], ["Hf", 0.1579, 0.169, 0.9341], ["O", 0.8357, 0.1665, 0.6473], ["O", 0.1504, 0.8244, 0.6468], ["O", 0.2324, 0.2098, 0.7455], ["O", 0.9151, 0.6348, 0.7021], ["O", 0.8469, 0.1821, 0.965], ["Sm", 0.6723, 0.2084, 0.8701], ["O", 0.1619, 0.3313, 0.9637], ["O", 0.6719, 0.8268, 0.9636], ["O", 0.4914, 0.4974, 0.6471], ["Sm", 0.228, 0.7965, 0.8096], ["O", 0.1655, 0.3453, 0.6472], ["O", 0.8331, 0.6583, 0.6483], ["Sm", 0.2581, 0.4357, 0.8106], ["O", 0.462, 0.9435, 0.7773], ["O", 0.1831, 0.0102, 0.9162], ["Hf", 0.8389, 0.0213, 0.6754], ["O", 0.4774, 0.2224, 0.8521], ["O", 0.0344, 0.2317, 0.8078], ["Hf", 0.9124, 0.3304, 0.809], ["O", 0.3204, 0.3355, 0.9135], ["O", 0.9966, 0.4164, 0.7024], ["O", 0.4385, 0.8429, 0.8353], ["O", 0.3136, 0.1718, 0.9655], ["O", 0.2571, 0.6924, 0.7016], ["Sm", 0.7441, 0.8387, 0.7408], ["O", 0.0108, 0.5018, 0.6465], ["O", 0.9948, 0.1421, 0.7036]]}, "definitions": "The barrier for holes is the channel's valence edge less the insulator's, and that for electrons is the insulator's conduction edge less the channel's. By our own rule, the glass's valence edge passes over one filled level for every 20 anions, which in oxides usually puts it 0.2 to 0.7 eV under the highest, and with nitrogen can put it further. Its conduction edge passes over up to as many empty levels that are spread over fewer than ten atoms.", "run_times": ["r²SCAN and HSE06 on the channel's crystal in our DFT code (8 atoms): 8 s on 16 vCPUs (Intel Xeon).", "melt, quench and vibrations of the glass with PET-MAD, 6 runs (100 atoms): 1,851 to 1,987 s each on 4 vCPUs (AMD EPYC).", "r²SCAN relaxation of the glass in our DFT code, 6 runs (100 atoms): 214 to 897 s each on 16 vCPUs (Intel Xeon).", "levels of the glass in our DFT code, once with HSE06 and twice with dielectric-dependent PBE0, 6 runs (100 atoms): 527 to 789 s each on 16 vCPUs (Intel Xeon).", "melt and quench of the insulator on the channel with PET-MAD, 10 runs (269 atoms): 707 to 1,552 s each on 16 vCPUs (AMD EPYC, Intel Xeon).", "r²SCAN relaxation of the stack in our DFT code, 10 runs (365 atoms): 234 to 683 s each on 16 vCPUs (AMD EPYC, Intel Xeon)."]}